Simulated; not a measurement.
{"series": "Core levels after adsorption of SiH2(NMe2)2 on bare silicides and aluminides", "what_changes": "the compound", "about": "These values are gathered from the members' own records, and the series may have further members that aren't given here. A pair of members is compared in the methods that have both. The methods disagree on it if two put it in opposite orders, each by more than any stated margin, and it's otherwise too close to tell if one is within that margin. Signs are counted likewise. A percentage is null where the mean size is within the margin. Agreement between methods doesn't show that they're right.", "quantities": [{"quantity": "Si 2p3/2 binding energy from the Fermi level, in eV", "methods_and_checks": ["Plane-wave PAW DFT in VASP 6.6.1, as the difference of total energies with and without a core hole, corrected on a surface for the hole's periodic images. Each functional takes the same structure, which r²SCAN+rVV10 in our DFT code relaxed, mostly from a learned potential's proposal. Each element's binding energies are tied to one measured line, so the functionals' agreement on their size shows little, and it's their changes between members that test them. The runs have a frozen core, and on our test molecules r²SCAN's 2p shifts of Al, Si, P and S were on average 6 to 7% larger than all-electron PySCF's, by up to 0.6 eV, and some metals' were off by as large a share or more. A small shift whose initial- and final-state parts nearly cancel can be off by a larger one. A member with unlike atoms of an element gives the sort that its note names. Unless the quantity names an element, that atom can be of another element from one member to the next, as the one that binds comes first. Outside metals each face has its own zero, its vacuum level, so a change of binding energy between faces includes that of their potentials, and spectra wouldn't show it as it stands. Members can differ in their site and coverage, and their own records have the known errors."], "members": [{"member": "bare CoSi₂(111), ending in a Si–Co–Si trilayer", "note": "2p3/2 of Si in SiH2(NMe2)2, bonded to 2 H and 2 N, and to Co of the surface; its own record has a doubt; its sort is unchecked against measurements", "r²SCAN": 99.9, "RPBE": 99.96, "PBEsol": 99.96}, {"member": "bare NiSi(010), in the setting Pnma, whose b is the shortest axis", "note": "2p3/2 of Si in SiH2(NMe2)2, bonded to 2 H and 2 N, and to 2 Ni of the surface; its sort is unchecked against measurements", "r²SCAN": 101.13, "RPBE": 101.11, "PBEsol": 101.09}, {"member": "bare NiAl(110)", "note": "2p3/2 of Si in SiH2(NMe2)2, bonded to 2 H and 2 N, and to 2 Ni of the surface; its sort is unchecked against measurements", "r²SCAN": 100.97, "RPBE": 100.96, "PBEsol": 100.94}, {"member": "bare RuAl(110)", "note": "2p3/2 of Si in SiH2(NMe2)2, bonded to 2 H and 2 N, and to 2 Ru of the surface; its sort is unchecked against measurements", "r²SCAN": 99.99, "RPBE": 100.02, "PBEsol": 100.01}], "agreement": {"margin": 0.1, "all methods": {"on_each_member's_sign": {"agree": 4, "disagree": 0}, "on_each_pair's_order": {"agree": 5, "disagree": 0, "too_close_to_tell": 1}}, "RPBE against r²SCAN": {"on_each_member's_sign": {"agree": 4, "disagree": 0}, "on_each_pair's_order": {"agree": 5, "disagree": 0, "too_close_to_tell": 1}, "mean_difference": 0.015, "mean_absolute_difference_as_percent_of_the_mean_size": 0.0, "mean_absolute_difference_in_changes_between_members_as_percent_of_their_mean_size": 6.0}, "PBEsol against r²SCAN": {"on_each_member's_sign": {"agree": 4, "disagree": 0}, "on_each_pair's_order": {"agree": 5, "disagree": 0, "too_close_to_tell": 1}, "mean_difference": 0.0025, "mean_absolute_difference_as_percent_of_the_mean_size": 0.0, "mean_absolute_difference_in_changes_between_members_as_percent_of_their_mean_size": 7.5}}}, {"quantity": "shift from free SiH2(NMe2)2's Si bonded to 2 H and 2 N, in eV", "methods_and_checks": ["Plane-wave PAW DFT in VASP 6.6.1, as the difference of total energies with and without a core hole, corrected on a surface for the hole's periodic images. Each functional takes the same structure, which r²SCAN+rVV10 in our DFT code relaxed, mostly from a learned potential's proposal. Each element's binding energies are tied to one measured line, so the functionals' agreement on their size shows little, and it's their changes between members that test them. The runs have a frozen core, and on our test molecules r²SCAN's 2p shifts of Al, Si, P and S were on average 6 to 7% larger than all-electron PySCF's, by up to 0.6 eV, and some metals' were off by as large a share or more. A small shift whose initial- and final-state parts nearly cancel can be off by a larger one. A member with unlike atoms of an element gives the sort that its note names. Unless the quantity names an element, that atom can be of another element from one member to the next, as the one that binds comes first. Outside metals each face has its own zero, its vacuum level, so a change of binding energy between faces includes that of their potentials, and spectra wouldn't show it as it stands. Members can differ in their site and coverage, and their own records have the known errors."], "members": [{"member": "bare CoSi₂(111), ending in a Si–Co–Si trilayer", "note": "2p3/2 of Si in SiH2(NMe2)2, bonded to 2 H and 2 N, and to Co of the surface; counted from free SiH2(NMe2)2's Si bonded to 2 H and 2 N; its own record has a doubt; its sort is unchecked against measurements", "r²SCAN": -1.15, "RPBE": -1.24, "PBEsol": -1.12}, {"member": "bare NiSi(010), in the setting Pnma, whose b is the shortest axis", "note": "2p3/2 of Si in SiH2(NMe2)2, bonded to 2 H and 2 N, and to 2 Ni of the surface; counted from free SiH2(NMe2)2's Si bonded to 2 H and 2 N; its sort is unchecked against measurements", "r²SCAN": -0.48, "RPBE": -0.61, "PBEsol": -0.46}, {"member": "bare NiAl(110)", "note": "2p3/2 of Si in SiH2(NMe2)2, bonded to 2 H and 2 N, and to 2 Ni of the surface; counted from free SiH2(NMe2)2's Si bonded to 2 H and 2 N; its sort is unchecked against measurements", "r²SCAN": -0.54, "RPBE": -0.68, "PBEsol": -0.53}, {"member": "bare RuAl(110)", "note": "2p3/2 of Si in SiH2(NMe2)2, bonded to 2 H and 2 N, and to 2 Ru of the surface; counted from free SiH2(NMe2)2's Si bonded to 2 H and 2 N; its sort is unchecked against measurements", "r²SCAN": -1.6, "RPBE": -1.66, "PBEsol": -1.48}], "agreement": {"margin": 0.1, "all methods": {"on_each_member's_sign": {"agree": 4, "disagree": 0}, "on_each_pair's_order": {"agree": 5, "disagree": 0, "too_close_to_tell": 1}}, "RPBE against r²SCAN": {"on_each_member's_sign": {"agree": 4, "disagree": 0}, "on_each_pair's_order": {"agree": 5, "disagree": 0, "too_close_to_tell": 1}, "mean_difference": -0.105, "mean_absolute_difference_as_percent_of_the_mean_size": 11.1, "mean_absolute_difference_in_changes_between_members_as_percent_of_their_mean_size": 7.1}, "PBEsol against r²SCAN": {"on_each_member's_sign": {"agree": 4, "disagree": 0}, "on_each_pair's_order": {"agree": 5, "disagree": 0, "too_close_to_tell": 1}, "mean_difference": 0.045, "mean_absolute_difference_as_percent_of_the_mean_size": 4.8, "mean_absolute_difference_in_changes_between_members_as_percent_of_their_mean_size": 8.6}}}, {"quantity": "N 1s binding energy from the Fermi level, in eV", "methods_and_checks": ["Plane-wave PAW DFT in VASP 6.6.1, as the difference of total energies with and without a core hole, corrected on a surface for the hole's periodic images. Each functional takes the same structure, which r²SCAN+rVV10 in our DFT code relaxed, mostly from a learned potential's proposal. Each element's binding energies are tied to one measured line, so the functionals' agreement on their size shows little, and it's their changes between members that test them. The runs have a frozen core, and on our test molecules r²SCAN's 2p shifts of Al, Si, P and S were on average 6 to 7% larger than all-electron PySCF's, by up to 0.6 eV, and some metals' were off by as large a share or more. A small shift whose initial- and final-state parts nearly cancel can be off by a larger one. A member with unlike atoms of an element gives the sort that its note names. Unless the quantity names an element, that atom can be of another element from one member to the next, as the one that binds comes first. Outside metals each face has its own zero, its vacuum level, so a change of binding energy between faces includes that of their potentials, and spectra wouldn't show it as it stands. Members can differ in their site and coverage, and their own records have the known errors."], "members": [{"member": "bare CoSi₂(111), ending in a Si–Co–Si trilayer", "note": "1s of N in SiH2(NMe2)2, bonded to 2 C and Si, and to Si of the surface; its own record has a doubt; its sort is unchecked against measurements", "r²SCAN": 398.68, "RPBE": 398.73, "PBEsol": 398.88}, {"member": "bare NiSi(010), in the setting Pnma, whose b is the shortest axis", "note": "1s of N in SiH2(NMe2)2, bonded to 2 C and Si, and to Si of the surface; its sort is unchecked against measurements", "r²SCAN": 399.96, "RPBE": 399.94, "PBEsol": 400.06}, {"member": "bare NiAl(110)", "note": "1s of N in SiH2(NMe2)2, bonded to 2 C and Si, and to Al of the surface; its sort is unchecked against measurements", "r²SCAN": 399.31, "RPBE": 399.34, "PBEsol": 399.45}, {"member": "bare RuAl(110)", "note": "1s of N in SiH2(NMe2)2, bonded to 2 C and Si, and to Ru of the surface; its sort is unchecked against measurements", "r²SCAN": 398.23, "RPBE": 398.3, "PBEsol": 398.46}], "agreement": {"margin": 0.1, "all methods": {"on_each_member's_sign": {"agree": 4, "disagree": 0}, "on_each_pair's_order": {"agree": 6, "disagree": 0}}, "RPBE against r²SCAN": {"on_each_member's_sign": {"agree": 4, "disagree": 0}, "on_each_pair's_order": {"agree": 6, "disagree": 0}, "mean_difference": 0.0325, "mean_absolute_difference_as_percent_of_the_mean_size": 0.0, "mean_absolute_difference_in_changes_between_members_as_percent_of_their_mean_size": 5.0}, "PBEsol against r²SCAN": {"on_each_member's_sign": {"agree": 4, "disagree": 0}, "on_each_pair's_order": {"agree": 6, "disagree": 0}, "mean_difference": 0.167, "mean_absolute_difference_as_percent_of_the_mean_size": 0.0, "mean_absolute_difference_in_changes_between_members_as_percent_of_their_mean_size": 7.7}}}, {"quantity": "shift from free SiH2(NMe2)2's N bonded to 2 C and Si, in eV", "methods_and_checks": ["Plane-wave PAW DFT in VASP 6.6.1, as the difference of total energies with and without a core hole, corrected on a surface for the hole's periodic images. Each functional takes the same structure, which r²SCAN+rVV10 in our DFT code relaxed, mostly from a learned potential's proposal. Each element's binding energies are tied to one measured line, so the functionals' agreement on their size shows little, and it's their changes between members that test them. The runs have a frozen core, and on our test molecules r²SCAN's 2p shifts of Al, Si, P and S were on average 6 to 7% larger than all-electron PySCF's, by up to 0.6 eV, and some metals' were off by as large a share or more. A small shift whose initial- and final-state parts nearly cancel can be off by a larger one. A member with unlike atoms of an element gives the sort that its note names. Unless the quantity names an element, that atom can be of another element from one member to the next, as the one that binds comes first. Outside metals each face has its own zero, its vacuum level, so a change of binding energy between faces includes that of their potentials, and spectra wouldn't show it as it stands. Members can differ in their site and coverage, and their own records have the known errors."], "members": [{"member": "bare CoSi₂(111), ending in a Si–Co–Si trilayer", "note": "1s of N in SiH2(NMe2)2, bonded to 2 C and Si, and to Si of the surface; counted from free SiH2(NMe2)2's N bonded to 2 C and Si; its own record has a doubt; its sort is unchecked against measurements", "r²SCAN": -0.02, "RPBE": -0.15, "PBEsol": -0.07}, {"member": "bare NiSi(010), in the setting Pnma, whose b is the shortest axis", "note": "1s of N in SiH2(NMe2)2, bonded to 2 C and Si, and to Si of the surface; counted from free SiH2(NMe2)2's N bonded to 2 C and Si; its sort is unchecked against measurements", "r²SCAN": 0.69, "RPBE": 0.54, "PBEsol": 0.64}, {"member": "bare NiAl(110)", "note": "1s of N in SiH2(NMe2)2, bonded to 2 C and Si, and to Al of the surface; counted from free SiH2(NMe2)2's N bonded to 2 C and Si; its sort is unchecked against measurements", "r²SCAN": 0.15, "RPBE": 0.01, "PBEsol": 0.11}, {"member": "bare RuAl(110)", "note": "1s of N in SiH2(NMe2)2, bonded to 2 C and Si, and to Ru of the surface; counted from free SiH2(NMe2)2's N bonded to 2 C and Si; its sort is unchecked against measurements", "r²SCAN": -1.01, "RPBE": -1.06, "PBEsol": -0.9}], "agreement": {"margin": 0.1, "all methods": {"on_each_member's_sign": {"agree": 2, "disagree": 0, "too_close_to_tell": 2}, "on_each_pair's_order": {"agree": 6, "disagree": 0}}, "RPBE against r²SCAN": {"on_each_member's_sign": {"agree": 2, "disagree": 0, "too_close_to_tell": 2}, "on_each_pair's_order": {"agree": 6, "disagree": 0}, "mean_difference": -0.117, "mean_absolute_difference_as_percent_of_the_mean_size": 25.1, "mean_absolute_difference_in_changes_between_members_as_percent_of_their_mean_size": 5.9}, "PBEsol against r²SCAN": {"on_each_member's_sign": {"agree": 3, "disagree": 0, "too_close_to_tell": 1}, "on_each_pair's_order": {"agree": 6, "disagree": 0}, "mean_difference": -0.0075, "mean_absolute_difference_as_percent_of_the_mean_size": 13.4, "mean_absolute_difference_in_changes_between_members_as_percent_of_their_mean_size": 9.3}}}, {"quantity": "C 1s binding energy from the Fermi level, in eV", "methods_and_checks": ["Plane-wave PAW DFT in VASP 6.6.1, as the difference of total energies with and without a core hole, corrected on a surface for the hole's periodic images. Each functional takes the same structure, which r²SCAN+rVV10 in our DFT code relaxed, mostly from a learned potential's proposal. Each element's binding energies are tied to one measured line, so the functionals' agreement on their size shows little, and it's their changes between members that test them. The runs have a frozen core, and on our test molecules r²SCAN's 2p shifts of Al, Si, P and S were on average 6 to 7% larger than all-electron PySCF's, by up to 0.6 eV, and some metals' were off by as large a share or more. A small shift whose initial- and final-state parts nearly cancel can be off by a larger one. A member with unlike atoms of an element gives the sort that its note names. Unless the quantity names an element, that atom can be of another element from one member to the next, as the one that binds comes first. Outside metals each face has its own zero, its vacuum level, so a change of binding energy between faces includes that of their potentials, and spectra wouldn't show it as it stands. Members can differ in their site and coverage, and their own records have the known errors."], "members": [{"member": "bare CoSi₂(111), ending in a Si–Co–Si trilayer", "note": "1s of C in SiH2(NMe2)2, bonded to 3 H and N; its own record has a doubt; its sort is unchecked against measurements", "r²SCAN": 285.25, "RPBE": 285.28, "PBEsol": 285.26}, {"member": "bare NiSi(010), in the setting Pnma, whose b is the shortest axis", "note": "1s of C in SiH2(NMe2)2, bonded to 3 H and N; its own record has a doubt; its sort is unchecked against measurements. With a hole in every cell the work function is under 2 eV, so the species probably draws too many electrons.", "r²SCAN": 286.54, "RPBE": 286.52, "PBEsol": 286.47}, {"member": "bare NiAl(110)", "note": "1s of C in SiH2(NMe2)2, bonded to 3 H and N; its own record has a doubt; its sort is unchecked against measurements. With a hole in every cell the work function is under 2 eV, so the species probably draws too many electrons.", "r²SCAN": 286.16, "RPBE": 286.16, "PBEsol": 286.1}, {"member": "bare RuAl(110)", "note": "1s of C in SiH2(NMe2)2, bonded to 3 H and N; its sort is unchecked against measurements", "r²SCAN": 285.12, "RPBE": 285.12, "PBEsol": 285.08}], "agreement": {"margin": 0.1, "all methods": {"on_each_member's_sign": {"agree": 4, "disagree": 0}, "on_each_pair's_order": {"agree": 6, "disagree": 0}}, "RPBE against r²SCAN": {"on_each_member's_sign": {"agree": 4, "disagree": 0}, "on_each_pair's_order": {"agree": 6, "disagree": 0}, "mean_difference": 0.0025, "mean_absolute_difference_as_percent_of_the_mean_size": 0.0, "mean_absolute_difference_in_changes_between_members_as_percent_of_their_mean_size": 2.9}, "PBEsol against r²SCAN": {"on_each_member's_sign": {"agree": 4, "disagree": 0}, "on_each_pair's_order": {"agree": 6, "disagree": 0}, "mean_difference": -0.04, "mean_absolute_difference_as_percent_of_the_mean_size": 0.0, "mean_absolute_difference_in_changes_between_members_as_percent_of_their_mean_size": 5.0}}}, {"quantity": "shift from free SiH2(NMe2)2's C bonded to 3 H and N, in eV", "methods_and_checks": ["Plane-wave PAW DFT in VASP 6.6.1, as the difference of total energies with and without a core hole, corrected on a surface for the hole's periodic images. Each functional takes the same structure, which r²SCAN+rVV10 in our DFT code relaxed, mostly from a learned potential's proposal. Each element's binding energies are tied to one measured line, so the functionals' agreement on their size shows little, and it's their changes between members that test them. The runs have a frozen core, and on our test molecules r²SCAN's 2p shifts of Al, Si, P and S were on average 6 to 7% larger than all-electron PySCF's, by up to 0.6 eV, and some metals' were off by as large a share or more. A small shift whose initial- and final-state parts nearly cancel can be off by a larger one. A member with unlike atoms of an element gives the sort that its note names. Unless the quantity names an element, that atom can be of another element from one member to the next, as the one that binds comes first. Outside metals each face has its own zero, its vacuum level, so a change of binding energy between faces includes that of their potentials, and spectra wouldn't show it as it stands. Members can differ in their site and coverage, and their own records have the known errors."], "members": [{"member": "bare CoSi₂(111), ending in a Si–Co–Si trilayer", "note": "1s of C in SiH2(NMe2)2, bonded to 3 H and N; counted from free SiH2(NMe2)2's C bonded to 3 H and N; its own record has a doubt; its sort is unchecked against measurements", "r²SCAN": -0.71, "RPBE": -0.85, "PBEsol": -0.77}, {"member": "bare NiSi(010), in the setting Pnma, whose b is the shortest axis", "note": "1s of C in SiH2(NMe2)2, bonded to 3 H and N; counted from free SiH2(NMe2)2's C bonded to 3 H and N; its own record has a doubt; its sort is unchecked against measurements. With a hole in every cell the work function is under 2 eV, so the species probably draws too many electrons.", "r²SCAN": 0.0, "RPBE": -0.12, "PBEsol": -0.03}, {"member": "bare NiAl(110)", "note": "1s of C in SiH2(NMe2)2, bonded to 3 H and N; counted from free SiH2(NMe2)2's C bonded to 3 H and N; its own record has a doubt; its sort is unchecked against measurements. With a hole in every cell the work function is under 2 eV, so the species probably draws too many electrons.", "r²SCAN": -0.27, "RPBE": -0.41, "PBEsol": -0.33}, {"member": "bare RuAl(110)", "note": "1s of C in SiH2(NMe2)2, bonded to 3 H and N; counted from free SiH2(NMe2)2's C bonded to 3 H and N; its sort is unchecked against measurements", "r²SCAN": -1.39, "RPBE": -1.48, "PBEsol": -1.35}], "agreement": {"margin": 0.1, "all methods": {"on_each_member's_sign": {"agree": 3, "disagree": 0, "too_close_to_tell": 1}, "on_each_pair's_order": {"agree": 6, "disagree": 0}}, "RPBE against r²SCAN": {"on_each_member's_sign": {"agree": 3, "disagree": 0, "too_close_to_tell": 1}, "on_each_pair's_order": {"agree": 6, "disagree": 0}, "mean_difference": -0.123, "mean_absolute_difference_as_percent_of_the_mean_size": 20.7, "mean_absolute_difference_in_changes_between_members_as_percent_of_their_mean_size": 3.7}, "PBEsol against r²SCAN": {"on_each_member's_sign": {"agree": 3, "disagree": 0, "too_close_to_tell": 1}, "on_each_pair's_order": {"agree": 6, "disagree": 0}, "mean_difference": -0.0275, "mean_absolute_difference_as_percent_of_the_mean_size": 8.0, "mean_absolute_difference_in_changes_between_members_as_percent_of_their_mean_size": 7.2}}}, {"quantity": "shift from the substrate's own line, of a surface atom that the species has changed, in eV", "methods_and_checks": ["Plane-wave PAW DFT in VASP 6.6.1, as the difference of total energies with and without a core hole, corrected on a surface for the hole's periodic images. Each functional takes the same structure, which r²SCAN+rVV10 in our DFT code relaxed, mostly from a learned potential's proposal. Each element's binding energies are tied to one measured line, so the functionals' agreement on their size shows little, and it's their changes between members that test them. The runs have a frozen core, and on our test molecules r²SCAN's 2p shifts of Al, Si, P and S were on average 6 to 7% larger than all-electron PySCF's, by up to 0.6 eV, and some metals' were off by as large a share or more. A small shift whose initial- and final-state parts nearly cancel can be off by a larger one. A member with unlike atoms of an element gives the sort that its note names. Unless the quantity names an element, that atom can be of another element from one member to the next, as the one that binds comes first. Outside metals each face has its own zero, its vacuum level, so a change of binding energy between faces includes that of their potentials, and spectra wouldn't show it as it stands. Members can differ in their site and coverage, and their own records have the known errors."], "members": [{"member": "bare CoSi₂(111), ending in a Si–Co–Si trilayer", "note": "2p3/2 of surface Co bonded to 7 Si, and to Si of the species; its own record has a doubt; its sort is unchecked against measurements", "r²SCAN": 0.11, "RPBE": 0.09, "PBEsol": 0.09}, {"member": "bare NiSi(010), in the setting Pnma, whose b is the shortest axis", "note": "2p3/2 of surface Ni bonded to H and 4 Si, and to Si of the species; its sort is unchecked against measurements", "r²SCAN": -0.03, "RPBE": -0.04, "PBEsol": -0.04}, {"member": "bare NiAl(110)", "note": "2p3/2 of surface Ni bonded to H, 6 Al and 4 Ni, and to Si of the species; its sort is unchecked against measurements", "r²SCAN": 0.51, "RPBE": 0.47, "PBEsol": 0.46}, {"member": "bare RuAl(110)", "note": "3d5/2 of surface Ru bonded to 6 Al and 4 Ru, and to N and Si of the species; its sort is unchecked against measurements", "r²SCAN": 0.36, "RPBE": 0.32, "PBEsol": 0.32}], "agreement": {"margin": 0.1, "all methods": {"on_each_member's_sign": {"agree": 2, "disagree": 0, "too_close_to_tell": 2}, "on_each_pair's_order": {"agree": 6, "disagree": 0}}, "RPBE against r²SCAN": {"on_each_member's_sign": {"agree": 2, "disagree": 0, "too_close_to_tell": 2}, "on_each_pair's_order": {"agree": 6, "disagree": 0}, "mean_difference": -0.0275, "mean_absolute_difference_as_percent_of_the_mean_size": 10.9, "mean_absolute_difference_in_changes_between_members_as_percent_of_their_mean_size": 5.9}, "PBEsol against r²SCAN": {"on_each_member's_sign": {"agree": 2, "disagree": 0, "too_close_to_tell": 2}, "on_each_pair's_order": {"agree": 6, "disagree": 0}, "mean_difference": -0.03, "mean_absolute_difference_as_percent_of_the_mean_size": 11.9, "mean_absolute_difference_in_changes_between_members_as_percent_of_their_mean_size": 7.5}}}]}